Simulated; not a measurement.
{"formula": "AuInS", "space_group": "P2_1/c", "property": "band gap under pressure", "method": {"name": "r²SCAN, from cells of slightly less and more volume with the shape and atoms relaxed, at 0 K", "program": "dft", "known_error": "In our tests of r²SCAN on nine mostly stiff crystals without moments, the gap's dE/d ln V was on average 1.0 eV from the measured one and its dE/dP 7 meV per GPa, though a soft crystal's error per GPa can be many times that."}, "notes": ["The slopes leave out spin–orbit coupling, which can change them.", "The remaining notes are on the crystal's structure and ground state.", "The gap in r²SCAN is typically 20 to 30% too narrow, by our tests."], "caution": "Some of these results are doubtful; see the notes after them.", "structure": {"cell": {"a": 6.608, "b": 6.419, "c": 7.206, "beta": 114.58}, "sites": [["Au", "4e", 0.2342, 0.2417, 0.2561], ["In", "4e", 0.3674, 0.6139, 0.1963], ["S", "4e", 0.1397, 0.6263, 0.8017]], "relaxed_in": "r²SCAN", "starting_structure": "a calculated one from the Alexandria database"}, "values": {"gap_slope_with_pressure_meV_per_GPa": null, "gap_slope_with_log_volume_eV": null, "least_direct_gap_slope_with_log_volume_eV": null, "hydrostatic_bulk_modulus_GPa": 37.3}, "ground_state": {"method": "r²SCAN", "program": "dft", "energy_above_hull_meV_per_atom": 42, "band_gap_eV": 1.13, "band_gap_with_spin_orbit_eV": 1.14, "magnetic_order": "none"}, "notes_on_the_results": {"notes": ["With 2% less and more volume (steps of 0.02 in ln V), and the shape and atoms relaxed, the pressure changes by +0.77 and −0.73 GPa, which is a bulk modulus of 37.3 GPa. Each 1% of volume changes a by 0.04%, b by −0.03% and c by 0.75%, and the angles too.", "The r²SCAN gap changes by +16 meV when squeezed and by −52 meV when stretched. Those make no single slope. The squeezed side alone gives a dE/d ln V of −0.82 eV and the stretched side −2.60, and neither counts as a result.", "The least direct gap changes by +16 meV when squeezed and by −47 meV when stretched. Those make no single slope. The squeezed side alone gives a dE/d ln V of −0.79 eV and the stretched side −2.36, and neither counts as a result."]}, "run_times": {"this_property": ["r²SCAN relaxation in a fixed cell, 7 runs (12 atoms, 150 k-points): from 13 s (3 steps) to 23 s (5 steps) on 16 vCPUs (AMD EPYC), summing to 2.1 min.", "r²SCAN single point with band energies, 3 runs (12 atoms, 36 k-points, bands at 64 k-points): 8 to 12 s each on 16 vCPUs (AMD EPYC), summing to 29 s.", "Together these used 42 vCPU-minutes."]}}